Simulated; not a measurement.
{"formula": "PbSe", "space_group": "I4/mmm", "property": "band gap under pressure", "method": {"name": "r²SCAN+rVV10, from cells of slightly less and more volume with the shape and atoms relaxed, at 0 K", "program": "dft", "known_error": "In our tests of r²SCAN on nine mostly stiff crystals without moments, the gap's dE/d ln V was on average 1.0 eV from the measured one and its dE/dP 7 meV per GPa, though a soft crystal's error per GPa can be many times that."}, "notes": ["Its molecules, chains or layers are only weakly bound to one another, so the modulus, and any slope per GPa, is rough.", "The slopes leave out spin–orbit coupling, which can change them.", "The remaining notes are on the crystal's structure and ground state.", "With spin–orbit coupling a gap in r²SCAN+rVV10 is usually too narrow, so it needn't be nearer the real one than the gap without."], "caution": "Some of these results are doubtful; see the notes after them.", "values": {"gap_slope_with_pressure_meV_per_GPa": -157, "gap_slope_with_log_volume_eV": 4.13, "least_direct_gap_slope_with_log_volume_eV": 3.84, "hydrostatic_bulk_modulus_GPa": 26.2}, "measured": ["Measured on PbSe (Fm-3m): bulk modulus 50 GPa.", "Measured on PbSe (phase not stated): bulk modulus 54.1 GPa (298 K, adiabatic).", "Measured on PbSe (clausthalite, Fm-3m): bulk modulus 54 GPa.", "Measured on PbSe (Fm-3m): pressure slope of the gap -91 meV/GPa (conduction minimum at L).", "Measured on PbSe (Fm-3m): pressure slope of the gap -86 meV/GPa (300 K, direct gap).", "Measured on PbSe (Fm-3m): pressure slope of the gap -91 meV/GPa (295 K, direct gap, optical absorption edge)."], "structure": {"cell": {"a": 4.348, "c": 13.076}, "sites": [["Pb", "4e", 0, 0, 0.1408], ["Se", "4e", 0, 0, 0.354]], "relaxed_in": "r²SCAN+rVV10", "starting_structure": "a calculated one from the Alexandria database"}, "ground_state": {"method": "r²SCAN+rVV10", "program": "dft", "energy_above_hull_meV_per_atom": 93, "band_gap_eV": 0.71, "band_gap_with_spin_orbit_eV": 0.57, "magnetic_order": "none"}, "notes_on_the_results": {"notes": ["With 2% less and more volume (steps of 0.02 in ln V), and the shape and atoms relaxed, the pressure changes by +0.58 and −0.47 GPa, which is a bulk modulus of 26.2 GPa. Each 1% of volume changes a by 0.20% and c by 0.60%.", "The r²SCAN+rVV10 gap changes by −81 meV when squeezed and by +84 meV when stretched, so dE/d ln V is 4.13 eV and dE/dP is −157.3 meV per GPa.", "The least direct gap changes by −77 meV when squeezed and by +76 meV when stretched, so its dE/d ln V is 3.84 eV and its dE/dP is −146.4 meV per GPa.", "In this method a strain lowers the structure's energy, so it is mechanically unstable, and these results are for it with its symmetry kept.", "The remaining notes are on the crystal's structure and ground state.", "The crystal lies 93 meV per atom above another structure of this formula, a measured one (COD 9011360) in space group Fm-3m.", "Spin–orbit coupling narrows the gap in r²SCAN+rVV10 little, if at all. In our tests on such compounds of Pb, Bi or Po, that gap was typically 20 to 30% narrower than HSE06's, which may itself be too wide."]}, "run_times": {"this_property": ["r²SCAN+rVV10 relaxation in a fixed cell, 7 runs (4 atoms, 288 k-points): from 10 s (2 steps) to 18 s (3 steps) on 4 vCPUs, summing to 96 s.", "r²SCAN+rVV10 single point with band energies, 3 runs (4 atoms, 200 k-points, bands at 41 k-points): 10 s each on 4 vCPUs (Intel Xeon), summing to 30 s.", "Together these used 8.4 vCPU-minutes."]}}